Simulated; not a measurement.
{"film": "amorphous Y₂O₃", "guest": "Ru", "method": "Plane-wave PAW DFT in our DFT code, at Γ, in fixed periodic cells with one added atom of the guest. Many starts were proposed by a learned potential, and r²SCAN found every structure here, with a cutoff of 330 eV, coarse grids and a held total spin. Energies are single points at those structures, with a free spin and the program's search for lower electronic states, in r²SCAN, r²SCAN+rVV10 and PBEsol at 570 eV, and in HSE06 and DD-PBE0 at 510 eV. (The cutoffs are smooth, and the program's warnings quote their upper ends, 10% higher.) Another method may prefer another site, spin or path than r²SCAN's. DD-PBE0 is PBE0 with 1/ε∞ of exact exchange, here 0.26. A full shell with a wide gap was tested for a magnetic state only in r²SCAN. There is no spin–orbit coupling, and no thermal or zero-point term. A cell's highest filled and lowest empty Kohn–Sham levels are given where they lie at the guest, shifted for its images, which can put them outside the gap.", "cells": "The film is modelled by 6 periodic cells, with no surface, which were chosen from 12 for a low energy and a wide gap. First the learned potential PET-MAD-S 1.6 quenched them from the melt at a median rate of about 600 K/ps, with springs to keep hot anions from pairing. r²SCAN, in an earlier build of our DFT code, then aged each by keeping whichever of over 100 local disturbances lowered it, and r²SCAN+rVV10 relaxed it to zero stress. This record uses 1 of them. Cell 1 is left out, as its film partly crystallised during the searches.", "check_against_measurements": "We found no measured energy of solution or charge level to check these against. Ten ions' bonds in silica, two silicate glasses and As₂Se₃ were a mean of 3.7% from those in X-ray absorption, and mostly too long, which missed our mark of 3%. The measured ions have compensating charges nearby, which these lack, and six are in a glass of another composition.", "known_errors": "Cells scatter by a median 0.14 eV, and in 10 trials another seed's first search moved the stablest energy by a mean of 0.15 eV (each about 6% of a typical one), and at worst by 0.65 eV. In cells four times as large, 9 energies at charge +1 moved by a mean of 0.02 eV (about 1%), 16 at +2 by 0.10 eV (2%), and 10 at higher charges by 0.25 eV (5%), and at worst by 0.53 eV. About a tenth of charged sites have a potential that is centred away from the guest, and can be further off. VASP's r²SCAN, at the same structures, differed from 21 energies of solution by a mean of 0.04 eV (1.5%). A search twice as hard found a site over 0.1 eV lower for 16 of 81 charges, and ended that much higher for 3. Real films have rarer and deeper sites, and other defects, than a few small cells do, and their density may differ.", "film_alone": {"atoms_in_a_cell": {"O": 63, "Y": 42}, "density_g_per_cm3": 5.19, "r²SCAN_permittivity_at_Γ_as_a_median_of_three_cells": {"static": 17.87, "optical": 3.85}, "gap_at_Γ_eV": {"r²SCAN": 4.22, "r²SCAN+rVV10": 4.15, "PBEsol": 3.64, "HSE06": 5.21, "DD-PBE0": 6.03}}, "definitions": "An energy of solution is that of moving one atom from its own crystal (hcp Ru, relaxed in each semilocal method on a dense mesh), or from the vacuum, to the lowest site found in a cell. Any electrons go to or from the middle of that method's gap. A real contact sets another Fermi level, and each eV higher adds the charge × 1 eV, so a negative energy needn't mean that the metal dissolves. A charge is the whole cell's, and needn't be the guest's oxidation state. Its images are corrected by Kumagai and Oba's scheme. Charges from −1 to +4 were tried. A learned potential relaxed over 100 starts in a cell, in its voids and its bonds, and at each charge r²SCAN relaxed the lowest few and some others. In cell 1 r²SCAN also started from low sites found there for Cu, Co and Ag. In cell 2 r²SCAN also started from low sites found there for Rh and Fe. The guest replaces no atom, so a slow reaction with the film could end lower. A charge has values only if r²SCAN leaves no loose electron, hole or spin in the film in at least half of the cells, though the film's own bonds may take up or give a pair of electrons. A level under 0 or over the gap lies in a band. Two of the film's atoms count as bonded up to 0.33 Å over their covalent radii's sum, unless both are Si, Ge, B or P and they share two or more N, O or C neighbours. A bond is listed as broken or made only if their distance also changes by over 0.5 Å, and a metal's contacts with metals, Si or Ge aren't listed.", "stablest_charge_at_mid-gap": {"r²SCAN": "+2", "r²SCAN+rVV10": "+2", "PBEsol": "+2", "HSE06": "+2", "DD-PBE0": "+2"}, "its_mean_energy_of_solution_eV": {"from_its_crystal": {"r²SCAN+rVV10": 2.13, "PBEsol": 2.63}, "from_the_free_atom": {"r²SCAN": -4.0, "r²SCAN+rVV10": -4.54, "PBEsol": -5.13, "HSE06": -3.77, "DD-PBE0": -3.84}}, "references'_moments_μB": {"the_free_atom": 4.0}, "mean_charge_levels_over_the_valence_edge_eV": {"r²SCAN": {"+4/+3": 0.95, "+3/+2": 1.53, "+2/+1": 2.24, "+1/0": 2.41, "0/−1": 3.32}, "r²SCAN+rVV10": {"+4/+3": 0.95, "+3/+2": 1.5, "+2/+1": 2.24, "+1/0": 2.38, "0/−1": 3.31}, "PBEsol": {"+4/+3": 1.01, "+3/+2": 1.45, "+2/+1": 1.85, "+1/0": 2.06, "0/−1": 3.17}, "HSE06": {"+4/+3": 1.53, "+3/+2": 2.3, "+2/+1": 2.97, "+1/0": 3.34, "0/−1": 4.16}, "DD-PBE0": {"+4/+3": 1.95, "+3/+2": 2.73, "+2/+1": 3.43, "+1/0": 3.8, "0/−1": 4.61}}, "methods_agree_on": {"the_stablest_charge": true, "the_sign_from_its_crystal": true, "the_sign_from_the_free_atom": true}, "by_charge": {"−1": {"mean_from_its_crystal_eV": {"r²SCAN": 3.92, "r²SCAN+rVV10": 3.83, "PBEsol": 4.25}, "mean_from_the_free_atom_eV": {"r²SCAN": -2.35, "r²SCAN+rVV10": -2.84, "PBEsol": -3.52, "HSE06": -1.11, "DD-PBE0": -1.05}, "r²SCAN_lowest_sites": {"cell 2": {"from_its_crystal_eV": 3.92, "charge_correction_in_that_eV": 0.09, "film's_bonds_changed": {"broken": {"Y–O": 6}, "made": {"Y–O": 5}}, "neighbours_Å": "O 2.19, O 2.21, O 2.22, Y 2.69, Y 3.26", "guest's_Bader_charge_e": -0.41, "cell's_moment_μB": 1.0, "guest's_Hirshfeld_moment_μB": 0.68, "highest_filled_level": {"over_the_film's_valence_edge_eV": 2.26, "share_on_the_guest": 0.69}, "lowest_empty_level": {"over_the_film's_valence_edge_eV": 3.81, "share_on_the_guest": 0.52}, "atoms_within_3.6_Å_of_the_guest_xyz": "O -1.41 0.29 1.65; O 1.65 0.35 1.43; O -1.75 -0.83 -1.09; Y 0.12 -2.01 -1.79; Y 2.52 -1.44 0.38; Y 0.19 1.94 2.22; Y -2.17 -1.84 0.91; Y -1.90 1.16 -2.17; O 2.86 0.06 -1.33; Y 1.41 0.88 -2.80; O 1.29 -3.13 -0.31; O 1.36 3.07 0.69"}}}, "0": {"mean_from_its_crystal_eV": {"r²SCAN": 2.71, "r²SCAN+rVV10": 2.59, "PBEsol": 2.9}, "mean_from_the_free_atom_eV": {"r²SCAN": -3.57, "r²SCAN+rVV10": -4.08, "PBEsol": -4.87, "HSE06": -2.67, "DD-PBE0": -2.64}, "r²SCAN_lowest_sites": {"cell 2": {"from_its_crystal_eV": 2.71, "film's_bonds_changed": {"broken": {"Y–O": 6}, "made": {"Y–O": 3}}, "neighbours_Å": "O 2.11, O 2.17, O 2.21, O 2.26, Y 2.69", "guest's_Bader_charge_e": 0.05, "cell's_moment_μB": 0, "highest_filled_level": {"over_the_film's_valence_edge_eV": 2.16, "share_on_the_guest": 0.71}}}}, "+1": {"mean_from_its_crystal_eV": {"r²SCAN": 2.41, "r²SCAN+rVV10": 2.29, "PBEsol": 2.67}, "mean_from_the_free_atom_eV": {"r²SCAN": -3.87, "r²SCAN+rVV10": -4.38, "PBEsol": -5.1, "HSE06": -3.41, "DD-PBE0": -3.42}, "r²SCAN_lowest_sites": {"cell 2": {"from_its_crystal_eV": 2.41, "charge_correction_in_that_eV": 0.09, "film's_bonds_changed": {"broken": {"Y–O": 2}, "made": {"Y–O": 1}}, "neighbours_Å": "O 2.03, O 2.09, O 2.14, O 2.24, Y 2.79, Y 2.85", "guest's_Bader_charge_e": 0.5, "cell's_moment_μB": 1.0, "guest's_Hirshfeld_moment_μB": 0.84, "highest_filled_level": {"over_the_film's_valence_edge_eV": 1.64, "share_on_the_guest": 0.69}, "lowest_empty_level": {"over_the_film's_valence_edge_eV": 2.85, "share_on_the_guest": 0.69}, "atoms_within_3.6_Å_of_the_guest_xyz": "O -1.46 0.22 1.39; O 1.61 -0.19 -1.31; O 1.67 0.40 1.28; O -1.64 -0.84 -1.28; Y 0.22 -1.96 -1.98; Y 0.05 1.96 2.07; Y 2.57 -1.53 0.34; Y -2.36 -1.90 0.60; O 1.17 3.07 0.52; O 1.27 -3.12 -0.42; Y -2.22 1.03 -2.36; O -0.72 2.54 -2.26; Y 1.03 1.15 -3.11; Y 2.94 1.86 -0.18; O -0.95 -2.94 1.78"}}}, "+2": {"mean_from_its_crystal_eV": {"r²SCAN+rVV10": 2.13, "PBEsol": 2.63}, "mean_from_the_free_atom_eV": {"r²SCAN": -4.0, "r²SCAN+rVV10": -4.54, "PBEsol": -5.13, "HSE06": -3.77, "DD-PBE0": -3.84}, "r²SCAN_lowest_sites": {"cell 2": {"charge_correction_in_that_eV": 0.31, "film's_bonds_changed": {"broken": {"Y–O": 4}, "made": {"Y–O": 5}}, "neighbours_Å": "O 1.95, O 2.03, O 2.09, O 2.12, O 2.72, Y 2.83", "guest's_Bader_charge_e": 0.96, "cell's_moment_μB": 2.0, "guest's_Hirshfeld_moment_μB": 1.57, "highest_filled_level": {"over_the_film's_valence_edge_eV": 1.08, "share_on_the_guest": 0.66}, "lowest_empty_level": {"over_the_film's_valence_edge_eV": 2.43, "share_on_the_guest": 0.67}}}}, "+3": {"mean_from_its_crystal_eV": {"r²SCAN": 2.85, "r²SCAN+rVV10": 2.7, "PBEsol": 3.0}, "mean_from_the_free_atom_eV": {"r²SCAN": -3.42, "r²SCAN+rVV10": -3.97, "PBEsol": -4.76, "HSE06": -3.47, "DD-PBE0": -3.55}, "r²SCAN_lowest_sites": {"cell 2": {"from_its_crystal_eV": 2.85, "charge_correction_in_that_eV": 0.78, "film's_bonds_changed": {"broken": {"Y–O": 6}, "made": {"Y–O": 5}}, "neighbours_Å": "O 1.88, O 1.96, O 1.98, O 1.98", "guest's_Bader_charge_e": 1.33, "cell's_moment_μB": 3.0, "guest's_Hirshfeld_moment_μB": 2.14, "highest_filled_level": {"over_the_film's_valence_edge_eV": -0.07, "share_on_the_guest": 0.61}, "lowest_empty_level": {"over_the_film's_valence_edge_eV": 1.42, "share_on_the_guest": 0.65}, "atoms_within_3.6_Å_of_the_guest_xyz": "O -1.32 0.10 1.34; O 1.52 0.39 1.18; O 1.40 -0.15 -1.39; O -1.38 -0.71 -1.23; Y 0.03 2.10 2.08; Y 0.26 -2.01 -2.22; Y 2.89 -1.26 0.12; Y -2.47 -2.01 0.48; O 1.45 -2.84 -0.66; O 1.17 3.13 0.50; O -0.79 2.45 -2.28; Y 0.94 1.21 -3.20; Y -2.33 0.98 -2.50; O -1.06 -2.89 1.80"}}}, "+4": {"mean_from_its_crystal_eV": {"r²SCAN": 4.01, "r²SCAN+rVV10": 3.83, "PBEsol": 3.82}, "mean_from_the_free_atom_eV": {"r²SCAN": -2.26, "r²SCAN+rVV10": -2.84, "PBEsol": -3.95, "HSE06": -2.4, "DD-PBE0": -2.48}, "r²SCAN_lowest_sites": {"cell 2": {"from_its_crystal_eV": 4.01, "charge_correction_in_that_eV": 1.38, "film's_bonds_changed": {"broken": {"Y–O": 8}, "made": {"Y–O": 7}}, "neighbours_Å": "O 1.87, O 1.91, O 2.00, O 2.04, O 2.06", "guest's_Bader_charge_e": 1.64, "cell's_moment_μB": 2.0, "guest's_Hirshfeld_moment_μB": 1.37, "highest_filled_level": {"over_the_film's_valence_edge_eV": 0.05, "share_on_the_guest": 0.53}, "lowest_empty_level": {"over_the_film's_valence_edge_eV": 1.19, "share_on_the_guest": 0.62}, "atoms_within_3.6_Å_of_the_guest_xyz": "O -0.40 1.40 -1.17; O -1.25 -0.05 1.44; O 1.49 0.17 1.33; O 1.60 -0.38 -1.22; O -1.44 -1.01 -1.07; Y 0.12 1.89 2.23; Y 0.27 -2.23 -1.99; O 1.29 2.95 0.67; Y 2.98 -1.44 0.31; Y 1.14 0.85 -3.00; Y -2.41 -2.22 0.66; Y -2.18 0.77 -2.46; O 1.49 -3.01 -0.43"}}}}, "run_times": ["the guest's starting places, by geometry alone: 11 s on 4 vCPUs (Intel Xeon).", "relaxations with a learned potential, and not DFT, 12 runs (106 atoms): 6 to 18 s each on one shared H100.", "relaxations at each charge, in r²SCAN at the searches' cutoff, in our DFT code (106 atoms): 5,981 s on 16 vCPUs (AMD EPYC).", "relaxations at each charge, in r²SCAN at the searches' cutoff, in our DFT code, 7 runs (106 atoms): 1,202 to 6,163 s each on 4 vCPUs (AMD EPYC 9755, Intel Xeon).", "relaxations of the film with the guest taken out, in r²SCAN at the searches' cutoff, in our DFT code, 2 runs (105 atoms): 210 to 1,147 s each on 4 vCPUs (AMD EPYC 9755).", "single points in r²SCAN, with the search for lower states, in our DFT code, 2 runs (105 atoms): 216 to 434 s each on 8 vCPUs (AMD EPYC 9755, Intel Xeon).", "single points in r²SCAN, then r²SCAN+rVV10, then PBEsol, with the search for lower states, in our DFT code, 7 runs (105 to 106 atoms): 120 to 783 s each on 8 vCPUs (AMD EPYC, Intel Xeon).", "single points in HSE06, then DD-PBE0, with the search for lower states, in our DFT code (105 atoms): 14 s on one H200.", "single points in HSE06, then DD-PBE0, with the search for lower states, in our DFT code, 6 runs (106 atoms): 32 to 59 s each on one H100.", "the free atom in r²SCAN, in our DFT code (1 atoms): 29 s on 8 vCPUs (AMD EPYC).", "the free atom in r²SCAN+rVV10, in our DFT code (1 atoms): 34 s on 8 vCPUs (AMD EPYC).", "the free atom in PBEsol, in our DFT code (1 atoms): 9 s on 8 vCPUs (AMD EPYC).", "the free atom in HSE06, in our DFT code (1 atoms): 70 s on 8 vCPUs (AMD EPYC).", "the free atom in DD-PBE0, in our DFT code (1 atoms): 159 s on 8 vCPUs (AMD EPYC).", "the guest's own crystal, relaxed in r²SCAN, in our DFT code (2 atoms): 16 s on 8 vCPUs (AMD EPYC).", "the guest's own crystal, relaxed in r²SCAN+rVV10, in our DFT code (2 atoms): 17 s on 8 vCPUs (AMD EPYC).", "the guest's own crystal, relaxed in PBEsol, in our DFT code (2 atoms): 9 s on 8 vCPUs (AMD EPYC)."]}